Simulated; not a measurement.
{"formula": "CdNiF4", "space_group": "Cmmm", "property": "effective masses", "method": {"name": "r²SCAN+U without spin–orbit coupling or phonons, as the bare bands' conductivity masses, averaged over each edge's carriers at 300 K", "program": "The DFT code and BoltzTraP2 26.3.1", "known_error": "We have no test on magnets, whose masses depend strongly on the functional and the U."}, "notes": ["A carrier's mass is the harmonic mean over directions.", "The distance to the next band is the least at one k-point, among the states within 0.1 eV of the edge.", "The masses are averaged over magnetic domains.", "The moments are held in their order, which a real crystal may have lost at 300 K. Another order, even of nearly the same energy, can halve or double a heavy mass.", "These masses can depend strongly on the U, and with the same U two codes differed by a quarter in one of our tests. Real carriers in such a crystal may hop as small polarons, which are left out.", "The remaining notes are on the crystal's structure and ground state.", "In our tests on five chlorides and bromides, the gap in r²SCAN with a U was up to 1.5 eV too narrow. We have tested no fluoride, whose gap may be several eV too narrow.", "r²SCAN+U can choose the wrong magnetic order, or give one to a crystal that really has none."], "values": {"electron_mass_mₑ": 0.49, "electron_masses_by_direction_mₑ": {"along c": 0.48, "along b": 0.5, "along a": 0.51}, "electron_density_of_states_mass_mₑ": 0.49, "effective_density_of_conduction_states_at_300_K_per_cm3": 8.6e+18, "distance_to_the_next_conduction_band_of_its_spin_eV": 1.25, "hole_mass_mₑ": 1.9, "hole_masses_by_direction_mₑ": {"along a": 1.6, "along c": 1.9, "along b": 2.7}, "hole_density_of_states_mass_mₑ": 1.9, "effective_density_of_valence_states_at_300_K_per_cm3": 6.7e+19, "distance_to_the_next_valence_band_of_its_spin_eV": 0.24}, "structure": {"cell": {"a": 6.95, "b": 6.978, "c": 3.252}, "sites": [["Cd", "2a", 0, 0, 0], ["Ni", "2c", 0.5, 0, 0.5], ["F", "4h", 0.2153, 0, 0.5], ["F", "4i", 0, 0.3195, 0]], "relaxed_in": "r²SCAN+U (U = 2.4 eV on Ni)", "starting_structure": "a calculated one from the Alexandria database"}, "ground_state": {"method": "r²SCAN+U", "program": "dft", "energy_above_hull_meV_per_atom": 49, "magnetic_order": "antiferromagnetic"}, "notes_on_the_results": {"notes": ["The magnetic cell is twice as large as the crystal's primitive cell. That folds the bands, so the next band can be the same one, brought from another wavevector."]}, "run_times": {"this_property": ["r²SCAN+U single point with band energies, 5 runs (12 atoms, 256 k-points, spin-polarised): from 9 s (bands at 105 k-points) to 37 s (bands at 147 k-points) on 16 vCPUs, summing to 2.2 min.", "BoltzTraP2, band interpolation and Boltzmann transport (12 atoms, 8 bands, 376 irreducible k-points): 10 s on 4 vCPUs (AMD EPYC).", "Together these used 36 vCPU-minutes."]}}